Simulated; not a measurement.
{"formula": "Sr2Pb2Cu2RuO8Cl", "space_group": "P4/mmm", "property": "Bader charges", "method": {"name": "r²SCAN+U (U = 3 eV on Cu), with Bader's analysis of the density", "program": "our DFT code", "known_error": "In our tests on over 100 crystals, our DFT code's and VASP's mean charges of an element differed by 0.01 e in the median, and by about 0.3 e at most, in perchlorates, where our DFT code's match a calculation with all the electrons."}, "notes": ["Sites are numbered by element in the order of the structure's list, and are given only where an element's atoms differ by 0.05 e or more.", "A Bader charge is not an oxidation state: in a salt it's usually smaller, and in an alloy it also counts how the atoms share the space.", "Our own script averages the atoms' charges, and gives any maximum of the density on a bond between two like atoms of a non-metal or metalloid to those atoms.", "The values leave out spin–orbit coupling.", "The remaining notes are on the crystal's structure and ground state.", "The magnetic orders were compared without spin–orbit coupling, which is strong on Ru, and can change which is lowest.", "r²SCAN+U can choose the wrong magnetic order, or give one to a crystal that really has none.", "Where Cu is beyond divalent, the gap and the moments can be false: r²SCAN with a U gave both to LaCuO₃, whose films are paramagnetic metals (Wang et al., arXiv:2504.07369, 2025)."], "caution": "The crystal's structure or ground state is in some doubt; see the notes after the results.", "structure": {"cell": {"a": 3.877, "c": 15.343}, "sites": [["Sr", "2g", 0, 0, 0.1449], ["Pb", "2g", 0, 0, 0.3751], ["Cu", "2h", 0.5, 0.5, 0.269], ["Ru", "1c", 0.5, 0.5, 0], ["O", "2f", 0, 0.5, 0], ["O", "2h", 0.5, 0.5, 0.1255], ["O", "4i", 0, 0.5, 0.2788], ["Cl", "1d", 0.5, 0.5, 0.5]], "relaxed_in": "r²SCAN+U (U = 3 eV on Cu)", "starting_structure": "a calculated one from the Materials Project"}, "values": {"mean_charges_e": {"Sr": 1.65, "Pb": 1.32, "Cu": 1.16, "Ru": 2.14, "O": -1.2, "Cl": -0.77}, "charges_of_unlike_sites_e": {"O1": -1.11, "O2": -1.21, "O3": -1.25}, "mean_basin_volumes_Å3": {"Sr": 16.5, "Pb": 21.8, "Cu": 9.4, "Ru": 9.5, "O": 12.3, "Cl": 27.8}}, "ground_state": {"method": "r²SCAN+U", "program": "our DFT code", "energy_above_hull_meV_per_atom": 20, "magnetic_order": "antiferromagnetic"}, "notes_on_the_results": {"notes": ["The remaining notes are on the crystal's structure and ground state.", "The crystal's relaxation began in space group Amm2 with 16 atoms in the primitive cell, and ended within 0.03 Å of the higher symmetry of space group P4/mmm.", "The ground state's band edges weren't searched for again with spin–orbit coupling, so its gap with that may be too wide.", "The crystal has moments on Ru, which has no U, and in our tests on such compounds the gap in r²SCAN+U was typically a third of HSE06's."]}, "run_times": {"this_property": ["Our DFT code, r²SCAN+U single point with Bader charges (32 atoms, 100 k-points, spin-polarised): 1.9 min on 16 vCPUs (Intel Xeon)."]}}